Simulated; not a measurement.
{"formula": "La2Ir2In3", "space_group": "C2/m", "property": "Mössbauer parameters", "of": {"nucleus": "193Ir"}, "method": {"name": "r²SCAN", "program": "dft", "known_error": "These runs use's own PAW data, which differ from the ground state's."}, "notes": ["Spin–orbit coupling is left out, which can move the gradients at and beside Ir and In. In our tests it moved some heavy elements' by next to nothing, and Bi's in Bi₂Se₃ by over half."], "structure": {"cell": {"a": 10.581, "b": 4.431, "c": 7.65, "beta": 113.49}, "sites": [["La", "4i", 0.3535, 0, 0.217], ["Ir", "4i", 0.3575, 0, 0.8026], ["In", "2a", 0, 0, 0], ["In", "4i", 0.1352, 0, 0.444]], "relaxed_in": "r²SCAN", "starting_structure": "a calculated one from the Alexandria database"}, "values": {"sites": {"Ir": {"isomer_shift_mm_per_s": 0.6, "quadrupole_splitting_mm_per_s": 2.97, "Vzz_1e21_V_per_m2": 19.2, "asymmetry": 0.01, "Vzz_axis": "at 80° to its shortest bond (to In)"}}}, "ground_state": {"method": "r²SCAN", "program": "dft", "energy_above_hull_meV_per_atom": 52, "magnetic_order": "none"}, "notes_on_the_results": {"notes": ["The parameters are for atoms at rest. Velocities are for the γ ray of 73 keV. The splitting has the sign of eQVzz, for the ground level's tabulated quadrupole moment Q of +751 mb (Stone, IAEA, INDC(NDS)-0833, 2021).", "By Löwdin's projections in the DFT code, Ir's d orbitals hold 8.14 electrons, and dxy + dx²−y² − (dxz + dyz)/2 − dz² is −0.10, with z along the axis of Vzz. These counts move charge from anions to cations, so they compare only between sites with like neighbours, and to about 0.03 electron. A positive imbalance makes Vzz more positive, but uneven p orbitals, which aren't counted, often outweigh it.", "The isomer shift is against Ir metal, from the density at the nucleus by a straight line that is fitted to the measured shifts of 7 sites. So few sites make the known error itself unsure, and five of them are complex ions, which we calculated in salts of our own choice."]}, "run_times": {"this_property": ["r²SCAN single point with electric field gradients (7 atoms, 2,673 k-points): 88 s on 16 vCPUs (Intel Xeon).", "r²SCAN single point with electric field gradients on a coarser k-mesh as a check (7 atoms, 1,200 k-points): 2.6 min on 4 vCPUs (Intel Xeon).", "r²SCAN single point (7 atoms, 525 k-points): 33 s on 4 vCPUs (AMD EPYC).", "Together these used 36 vCPU-minutes."]}}